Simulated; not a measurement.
{"formula": "SrNbAsO6", "space_group": "P312", "property": "second-order optical susceptibility", "method": {"name": "r²SCAN perturbation theory to third order, for the electrons at low frequency with the ions held", "program": "The DFT code, with our own scripts for the figures over directions", "known_error": "In our tests on 17 crystals with gaps over 1.5 eV in r²SCAN, a main entry was typically 15% from the one measured with infrared light and at worst 3 times it, in NaNO₂, and small entries were far rougher."}, "notes": ["The response has local fields but no excitons, and keeps r²SCAN's own gap, which is about 2.9 eV on its k-mesh, though a mesh can miss the band edges.", "d is half of χ⁽²⁾, in Voigt's notation with x along a and z along c. Symmetry, and Kleinman's at low frequency, gives the entries that aren't listed, and all change sign in the inverted crystal.", "A powder's d is Kurtz and Perry's root mean square over orientations, which ignores phase matching. The largest d is a size, without its sign.", "Miller's ratio is the powder's d over the cube of the mean linear susceptibility.", "A direction in square brackets is a lattice vector's.", "The remaining notes are on the crystal's structure and ground state.", "The gap in r²SCAN is typically 20 to 30% too narrow, by our tests."], "structure": {"cell": {"a": 5.134, "c": 5.333}, "sites": [["Sr", "1a", 0, 0, 0], ["Nb", "1d", "1/3", "2/3", 0.5], ["As", "1f", "2/3", "1/3", 0.5], ["O", "6l", 0.3944, 0.0215, 0.3022]], "relaxed_in": "r²SCAN", "starting_structure": "a calculated one from the Alexandria database"}, "values": {"powder_d_pm_per_V": 2.48, "largest_d_with_pump_and_harmonic_polarised_alike_pm_per_V": 3.59, "light_polarised_for_that_d": "along [1 −1 0]", "d_pm_per_V": {"d22": 3.59}, "refractive_indices_for_light_polarised": {"across c": 2.046, "along c": 1.73}, "miller_ratio_pm_per_V": 0.114}, "ground_state": {"method": "r²SCAN", "program": "dft", "energy_above_hull_meV_per_atom": 71, "magnetic_order": "none"}, "run_times": {"this_property": ["r²SCAN DFPT Raman tensors and χ⁽²⁾ with their ground state (9 atoms, 5×5×5 k-mesh, further k-points of its own for the field's response): 41 s on 16 vCPUs (Intel Xeon)."]}}